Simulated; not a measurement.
{"series": "Permittivity and gap: perovskite ATiO₃ with 2 Nb for Ti and 1 A vacancy in 8 formula units, in the lowest arrangement found, stress-free", "what_changes": "A", "about": "These values are gathered from the members' own records, and the series may have further members that aren't given here. A pair of members is compared in the methods that have both. The methods disagree on it if two put it in opposite orders, each by more than any stated margin, and it's otherwise too close to tell if one is within that margin. Signs are counted likewise. A percentage is null where the mean size is within the margin. Agreement between methods doesn't show that they're right.", "quantities": [{"quantity": "1000 over the mean static permittivity", "methods_and_checks": [{"for": ["Ba"], "about": "DFT in VASP at 0 K, in small ordered cells, from structures that the learned potential PET-MAD proposed. Each functional has its own relaxations. A ferroelectric cell's permittivity is that of one frozen domain. So a dopant or strain that makes it more polar can lower it here, and yet raise it at room temperature, by bringing the Curie point nearer. No such permittivity has a check against measurements. Of the checks against measurements that bear on such cells, r²SCAN+rVV10 passed 2 and missed 3, as the members' records say. It missed the check of changes with doping and alloying. A doped cell is one arrangement in one shape of cell, either of which can decide the sign of a change."}, {"for": ["Ca"], "about": "DFT in VASP at 0 K, in small ordered cells, from structures that the learned potential PET-MAD proposed. Each functional has its own relaxations. A ferroelectric cell's permittivity is that of one frozen domain. So a dopant or strain that makes it more polar can lower it here, and yet raise it at room temperature, by bringing the Curie point nearer. No such permittivity has a check against measurements. Of the checks against measurements that bear on such cells, r²SCAN+rVV10 passed 2 and missed 3, as the members' records say. It missed the check of changes with doping and alloying. A doped cell is one arrangement in one shape of cell, either of which can decide the sign of a change. Undoped CaTiO₃'s permittivity in r²SCAN+rVV10 is about 290 to 590 along its axes, against a measured 170 at room temperature (quoted by Železný and others)."}, {"for": ["Sr"], "about": "DFT in VASP at 0 K, in small ordered cells, from structures that the learned potential PET-MAD proposed. Each functional has its own relaxations. A ferroelectric cell's permittivity is that of one frozen domain. So a dopant or strain that makes it more polar can lower it here, and yet raise it at room temperature, by bringing the Curie point nearer. No such permittivity has a check against measurements. Of the checks against measurements that bear on such cells, r²SCAN+rVV10 passed 2 and missed 3, as the members' records say. It missed the check of changes with doping and alloying. A doped cell is one arrangement in one shape of cell, either of which can decide the sign of a change. Undoped SrTiO₃ is slightly ferroelectric here in r²SCAN+rVV10 and PBEsol, but not in the LDA, so a change that undoes this can raise its permittivity. The real crystal isn't polar even when cold, because of its ions' quantum motion, which is left out here."}], "members": [{"member": "Ba", "note": "By formal charges, its ions' shifts give a polarisation in µC/cm² of 14.9 in r²SCAN+rVV10, 15.5 in PBEsol and 13.7 in the LDA. Its own record lists a doubt.", "r²SCAN+rVV10": 12.1, "PBEsol": 11.3, "LDA": 8.8}, {"member": "Ca", "note": "By formal charges, its ions' shifts give a polarisation in µC/cm² of 14.6 in r²SCAN+rVV10, 15.3 in PBEsol and 12.6 in the LDA. Its own record lists a doubt.", "r²SCAN+rVV10": 9.3, "PBEsol": 9.3, "LDA": 9.9}, {"member": "Sr", "note": "By formal charges, its ions' shifts give a polarisation in µC/cm² of 11.2 in r²SCAN+rVV10, 12.5 in PBEsol and 10.1 in the LDA. Its own record lists a doubt.", "r²SCAN+rVV10": 3.8, "PBEsol": 3.0, "LDA": 6.0}], "agreement": {"margin": 0.3, "all methods": {"on_each_member's_sign": {"agree": 3, "disagree": 0}, "on_each_pair's_order": {"agree": 2, "disagree": 1}}, "PBEsol against r²SCAN+rVV10": {"on_each_member's_sign": {"agree": 3, "disagree": 0}, "on_each_pair's_order": {"agree": 3, "disagree": 0}, "mean_difference": -0.533, "mean_absolute_difference_as_percent_of_the_mean_size": 6.3, "mean_absolute_difference_in_changes_between_members_as_percent_of_their_mean_size": 9.6}, "LDA against r²SCAN+rVV10": {"on_each_member's_sign": {"agree": 3, "disagree": 0}, "on_each_pair's_order": {"agree": 2, "disagree": 1}, "mean_difference": -0.167, "mean_absolute_difference_as_percent_of_the_mean_size": 24.2, "mean_absolute_difference_in_changes_between_members_as_percent_of_their_mean_size": 66.3}}}, {"quantity": "the permittivity between fields of ±1 MV/cm along the most polarisable axis", "methods_and_checks": ["DFT in VASP at 0 K, in small ordered cells, from structures that the learned potential PET-MAD proposed. Each functional has its own relaxations. Of the checks against measurements that bear on such cells, r²SCAN+rVV10 passed none and missed 1, as the members' records say. A doped cell is one arrangement in one shape of cell, either of which can decide the sign of a change."], "members": [{"member": "Ba", "note": "Its own record lists a doubt.", "r²SCAN+rVV10": 95.9, "PBEsol": 96.6, "LDA": 78.9}, {"member": "Ca", "note": "Its own record lists a doubt.", "r²SCAN+rVV10": 117.0, "PBEsol": 130.0, "LDA": 104.0}, {"member": "Sr", "note": "Its own record lists a doubt.", "r²SCAN+rVV10": 205.0, "PBEsol": 220.0, "LDA": 172.0}], "agreement": {"margin": 5.2, "all methods": {"on_each_member's_sign": {"agree": 3, "disagree": 0}, "on_each_pair's_order": {"agree": 3, "disagree": 0}}, "PBEsol against r²SCAN+rVV10": {"on_each_member's_sign": {"agree": 3, "disagree": 0}, "on_each_pair's_order": {"agree": 3, "disagree": 0}, "mean_difference": 9.57, "mean_absolute_difference_as_percent_of_the_mean_size": 6.9, "mean_absolute_difference_in_changes_between_members_as_percent_of_their_mean_size": 13.1}, "LDA against r²SCAN+rVV10": {"on_each_member's_sign": {"agree": 3, "disagree": 0}, "on_each_pair's_order": {"agree": 3, "disagree": 0}, "mean_difference": -21.0, "mean_absolute_difference_as_percent_of_the_mean_size": 15.1, "mean_absolute_difference_in_changes_between_members_as_percent_of_their_mean_size": 18.3}}}, {"quantity": "the gap, in eV", "methods_and_checks": ["DFT in VASP at 0 K, in small ordered cells, from structures that the learned potential PET-MAD proposed. Each functional has its own relaxations, but for the hybrids and any G₀W₀, which are on the r²SCAN+rVV10 structures. Of the checks against measurements that bear on such cells, HSE06 passed 1 and missed none, as the members' records say. A doped cell is one arrangement in one shape of cell, either of which can decide the sign of a change."], "members": [{"member": "Ba", "note": "Its own record lists a doubt.", "r²SCAN+rVV10": 2.27, "PBEsol": 1.83, "LDA": 1.71, "HSE06": 3.32, "dielectric-dependent hybrid": 3.37}, {"member": "Ca", "note": "Its own record lists a doubt.", "r²SCAN+rVV10": 2.72, "PBEsol": 2.34, "LDA": 2.3, "HSE06": 3.85, "dielectric-dependent hybrid": 3.84}, {"member": "Sr", "note": "Its own record lists a doubt.", "r²SCAN+rVV10": 2.29, "PBEsol": 1.91, "LDA": 1.92, "HSE06": 3.36, "dielectric-dependent hybrid": 3.36}], "agreement": {"margin": 0.02, "all methods": {"on_each_member's_sign": {"agree": 3, "disagree": 0}, "on_each_pair's_order": {"agree": 2, "disagree": 0, "too_close_to_tell": 1}}, "PBEsol against r²SCAN+rVV10": {"on_each_member's_sign": {"agree": 3, "disagree": 0}, "on_each_pair's_order": {"agree": 2, "disagree": 0, "too_close_to_tell": 1}, "mean_difference": -0.4, "mean_absolute_difference_as_percent_of_the_mean_size": 16.5, "mean_absolute_difference_in_changes_between_members_as_percent_of_their_mean_size": 13.3}, "LDA against r²SCAN+rVV10": {"on_each_member's_sign": {"agree": 3, "disagree": 0}, "on_each_pair's_order": {"agree": 2, "disagree": 0, "too_close_to_tell": 1}, "mean_difference": -0.45, "mean_absolute_difference_as_percent_of_the_mean_size": 18.5, "mean_absolute_difference_in_changes_between_members_as_percent_of_their_mean_size": 42.2}, "HSE06 against r²SCAN+rVV10": {"on_each_member's_sign": {"agree": 3, "disagree": 0}, "on_each_pair's_order": {"agree": 2, "disagree": 0, "too_close_to_tell": 1}, "mean_difference": 1.08, "mean_absolute_difference_as_percent_of_the_mean_size": 44.6, "mean_absolute_difference_in_changes_between_members_as_percent_of_their_mean_size": 17.8}, "dielectric-dependent hybrid against r²SCAN+rVV10": {"on_each_member's_sign": {"agree": 3, "disagree": 0}, "on_each_pair's_order": {"agree": 2, "disagree": 0, "too_close_to_tell": 1}, "mean_difference": 1.1, "mean_absolute_difference_as_percent_of_the_mean_size": 45.2, "mean_absolute_difference_in_changes_between_members_as_percent_of_their_mean_size": 11.1}}}]}